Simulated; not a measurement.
{"material": "amorphous Ta₆₈Ga₁₇Ge₁₅ oxide", "family": "optical oxide films and glasses", "design": {"base": "Ta", "second": "Ge", "second_percent": 15, "third": "Ga", "third_percent": 17, "fourth": null, "fourth_percent": 0}, "nominal_atomic_percent": {"Ga": 5.22, "Ge": 4.61, "O": 69.28, "Ta": 20.89}, "method": "One cell of this glass, which learned potentials quenched from the melt and DFT then relaxed. One cell's values scatter about the glass's. Springs kept the hot anions from pairing. So fast a quench leaves more disorder than a real glass has, and the composition may really crystallise or unmix. VASP then calculated the cells in r²SCAN+rVV10 at one k-point, without spin. A cell counts as relaxed if no force is over 0.15 eV/Å. A learned potential proposes how the ions follow a strain or a field, and directions in which it slides are pinned. That can leave one cell's modulus a fifth too high. The moduli are Voigt's averages, an upper bound. Neighbours are counted within 1.32 times the cation's usual distance to its three nearest anions, and their means are over the cations. The mean bond length averages each kind of bond's median. The formation energy is from the elements' crystals and molecules, whose runs had their own cutoff and k-meshes, with no correction. The electrons' responses are plain r²SCAN's. The spectrum is of independent electrons on a finer mesh, with the empty bands raised by HSE06's shift. Tauc's line is fitted where α is 30,000 to 200,000 per cm, and no gap is given where it ends well below the cells' lowest transitions. The index is at 633 nm, from ε∞ in a finite field, with that spectrum's dispersion.", "check_against_measurements": {"summary": "Against measurements on dense films and bulk glasses of oxides and oxynitrides, this method's mean error, and its root-mean-square error in a change, were: density 1% low and 5% (45 cases); Young's modulus 18% low and 21% (29 cases); index 1% high and 3% (34 cases); dielectric constant κ 3% low and 37% (76 cases); Tauc gap 13% low and 23% (31 cases, and 1 with no value). Over amorphous materials of all sorts, they were 1% high and 2% for 50 bond lengths, and 1% high and 13% for 53 coordination numbers. No formation energy or thermal conductivity was compared.", "properties": {"density": {"bar": "met", "least_change_taken_as_resolved": "12%"}, "Young's modulus": {"bar": "missed, with an error in a change of 21% (23% among films), against a bar of 11% and 64% for predicting no change", "least_change_taken_as_resolved": "26%"}, "refractive index": {"bar": "missed, with an error in a change of 4.1% among films, against a bar of 3.5% and 19% for predicting no change", "least_change_taken_as_resolved": "7%"}, "dielectric constant κ": {"bar": "missed, with an error in a change of 37% (45% among films), against a bar of 15% and 90% for predicting no change", "least_change_taken_as_resolved": "57%"}, "Tauc gap": {"bar": "missed, with an error in a change of 23%, against a bar of 9% and 39% for predicting no change", "least_change_taken_as_resolved": "26%"}, "mean bond length": {"bar": "missed, with an error in a change of 2.7% among films, against a bar of 2% and 22% for predicting no change", "least_change_taken_as_resolved": "4%"}, "mean coordination number": {"bar": "missed, with an error in a change of 13% (15% among films), against a bar of 10% and 69% for predicting no change", "least_change_taken_as_resolved": "17%"}}}, "atoms_in_the_cell": {"Ga": 5, "Ge": 5, "O": 70, "Ta": 21}, "density_g_per_cm3": 6.755, "youngs_modulus_gpa": 74.441, "mean_coordination": 5.065, "mean_bond_length_angstrom": 1.91, "formation_energy_ev_per_atom": -2.684, "bulk_modulus_gpa": 42.764, "shear_modulus_gpa": 30.764, "failures": [], "structure_from_the_learned_potential": {"cubic_cell_side_angstrom": 11.323, "positions_angstrom": {"Ga": [[8.163, 5.34, 8.801], [7.83, 8.56, 9.509], [9.637, 7.464, 7.162], [1.452, 2.229, 1.011], [10.205, 10.716, 3.707]], "Ge": [[2.547, 4.691, 3.085], [7.573, 5.209, 0.838], [1.093, 3.621, 6.765], [8.881, 1.365, 11.275], [5.905, 0.808, 0.923]], "O": [[7.221, 6.831, 5.562], [2.562, 5.354, 4.67], [1.767, 0.559, 4.869], [9.378, 3.924, 4.482], [4.348, 3.462, 8.908], [4.344, 7.426, 5.309], [8.414, 9.342, 1.363], [4.254, 5.158, 6.825], [2.284, 0.435, 9.64], [11.31, 2.931, 2.193], [3.227, 10.383, 6.362], [5.622, 0.152, 4.912], [11.276, 4.726, 0.033], [0.477, 1.826, 10.708], [11.008, 9.939, 2.242], [8.155, 7.171, 8.319], [7.585, 2.259, 3.701], [3.217, 10.42, 0.748], [6.022, 10.475, 1.466], [5.158, 1.442, 7.204], [1.638, 4.259, 9.492], [9.969, 5.005, 8.948], [10.419, 1.243, 3.89], [4.726, 0.814, 10.94], [2.811, 7.438, 7.875], [8.124, 0.746, 6.332], [9.567, 8.72, 10.146], [1.297, 7.063, 10.405], [1.413, 5.299, 6.972], [7.464, 5.158, 10.438], [4.812, 10.476, 8.634], [6.55, 8.577, 10.742], [8.973, 1.57, 1.667], [2.616, 5.607, 0.603], [7.702, 4.497, 7.178], [5.427, 1.809, 2.275], [11.236, 7.465, 7.979], [2.939, 2.978, 0.257], [9.402, 2.673, 10.238], [8.382, 10.616, 3.906], [6.437, 4.06, 1.461], [3.196, 8.829, 10.102], [2.658, 2.762, 6.774], [4.26, 4.71, 2.73], [7.185, 1.153, 11.072], [1.411, 0.678, 2.067], [5.029, 3.125, 5.049], [1.925, 8.048, 1.303], [7.382, 6.829, 1.435], [2.393, 9.679, 3.446], [6.291, 8.553, 3.356], [0.63, 10.011, 11.212], [2.34, 2.943, 2.99], [0.611, 3.174, 5.153], [0.952, 9.927, 8.613], [1.772, 8.004, 5.614], [4.73, 7.809, 1.168], [10.379, 0.324, 8.427], [7.741, 10.294, 8.754], [4.215, 6.026, 10.159], [1.068, 5.51, 2.555], [9.66, 6.22, 5.864], [9.337, 9.246, 6.751], [10.58, 7.463, 1.058], [6.89, 4.779, 4.061], [9.884, 11.253, 10.987], [0.057, 2.9, 7.953], [11.23, 10.026, 5.062], [6.173, 9.496, 6.411], [9.001, 4.451, 1.671]], "Ta": [[7.352, 0.657, 4.592], [4.416, 3.254, 6.884], [1.718, 9.971, 1.694], [0.689, 6.227, 0.851], [3.731, 10.781, 10.175], [0.341, 0.042, 9.852], [10.027, 9.23, 0.551], [1.747, 9.808, 5.176], [3.292, 4.251, 10.249], [9.509, 3.035, 2.775], [6.542, 8.598, 1.334], [2.852, 6.376, 6.207], [1.377, 8.098, 8.828], [6.017, 8.107, 5.109], [8.21, 5.099, 5.471], [0.966, 1.841, 3.876], [8.946, 10.834, 7.527], [10.976, 3.681, 9.698], [5.703, 3.565, 3.186], [3.434, 7.31, 11.301], [4.922, 10.947, 6.798]]}}, "structure_relaxed_by_dft": {"cubic_cell_side_angstrom": 11.145, "positions_angstrom": {"Ga": [[7.855, 5.168, 8.566], [7.318, 8.613, 9.44], [9.401, 7.391, 7.407], [1.596, 2.231, 0.687], [9.899, 10.712, 3.687]], "Ge": [[2.46, 4.786, 2.731], [7.437, 5.042, 0.622], [1.216, 3.531, 6.446], [8.736, 1.314, 11.071], [5.939, 0.634, 1.183]], "O": [[6.856, 6.565, 5.858], [2.438, 5.986, 4.012], [1.905, 0.591, 4.563], [9.504, 4.16, 4.305], [4.604, 3.774, 8.539], [4.201, 7.675, 5.271], [8.186, 9.256, 1.402], [4.093, 5.028, 6.11], [2.409, 0.071, 9.796], [0.013, 2.654, 1.818], [3.022, 10.375, 6.496], [5.353, 0.029, 4.898], [0.041, 4.514, 10.957], [0.618, 1.796, 10.226], [10.75, 9.819, 2.288], [7.799, 7.074, 8.404], [7.77, 2.563, 3.742], [3.288, 9.523, 0.895], [5.824, 10.185, 1.882], [5.074, 1.43, 7.22], [1.666, 4.249, 8.997], [9.685, 4.863, 8.677], [10.369, 1.378, 3.743], [4.54, 0.651, 0.137], [2.842, 6.956, 7.757], [7.846, 0.823, 6.187], [9.121, 8.67, 9.988], [1.432, 6.771, 10.374], [1.329, 5.243, 6.425], [7.124, 4.679, 10.114], [4.859, 10.285, 8.617], [5.98, 8.842, 10.696], [8.664, 1.71, 1.613], [2.547, 5.503, 1.066], [7.511, 4.241, 6.959], [5.771, 1.612, 2.649], [11.023, 7.209, 8.161], [3.082, 3.003, 11.035], [9.245, 2.53, 9.931], [8.078, 10.817, 3.778], [6.293, 3.942, 1.362], [3.158, 8.506, 9.895], [2.79, 2.706, 6.598], [4.222, 4.465, 3.094], [7.071, 0.791, 10.969], [1.638, 0.566, 1.735], [5.59, 2.793, 5.045], [1.626, 7.746, 1.508], [7.284, 6.74, 0.964], [2.103, 9.426, 3.562], [6.597, 8.179, 3.456], [0.604, 9.624, 11.062], [2.345, 2.985, 2.464], [0.958, 3.219, 4.737], [1.012, 9.638, 8.422], [1.532, 8.06, 5.818], [4.678, 7.419, 1.584], [10.272, 0.263, 8.279], [7.562, 10.339, 8.674], [4.069, 6.016, 10.335], [0.587, 5.136, 2.504], [9.407, 6.278, 5.955], [9.089, 9.078, 6.732], [10.201, 7.26, 0.945], [6.927, 5.049, 3.846], [9.874, 11.095, 10.909], [0.048, 2.835, 7.514], [10.871, 10.244, 5.21], [6.182, 9.375, 6.505], [8.917, 4.484, 1.468]], "Ta": [[6.955, 0.973, 4.472], [4.558, 3.287, 6.662], [1.604, 9.739, 1.777], [0.47, 6.015, 0.879], [3.963, 10.326, 10.243], [0.438, 11.032, 9.673], [9.767, 9.074, 0.517], [1.558, 9.871, 5.307], [3.328, 4.34, 9.8], [9.477, 3.117, 2.663], [6.387, 8.38, 1.527], [2.691, 6.441, 5.808], [1.516, 7.79, 8.739], [5.996, 8.007, 5.211], [8.167, 5.055, 5.379], [1.101, 1.841, 3.499], [8.747, 10.748, 7.369], [10.807, 3.551, 9.31], [5.853, 3.654, 3.185], [3.265, 7.345, 0.368], [4.817, 10.807, 6.755]]}}, "run_times": ["melt and quench on the learned potential PET-MAD-S 1.6 (with VASP's single points, to correct its pressure), 6 runs (97 to 101 atoms): 4,958 to 9,546 s each on 4 vCPUs (AMD EPYC, Intel Xeon).", "r²SCAN+rVV10 relaxation in VASP, 6 runs (97 to 101 atoms): 703 to 3,094 s each on 16 vCPUs (AMD EPYC, Intel Xeon).", "r²SCAN response to a field in VASP, 4 runs (97 to 101 atoms): 1,637 to 3,015 s each on 16 vCPUs (AMD EPYC, Intel Xeon).", "r²SCAN+rVV10 force constants in VASP, 4 runs (97 to 101 atoms): 938 to 1,750 s each on 16 vCPUs (AMD EPYC).", "r²SCAN+rVV10 elastic constants in VASP, 6 runs (97 to 101 atoms): 1,630 to 2,678 s each on 16 vCPUs (AMD EPYC, Intel Xeon).", "HSE06 levels in VASP, 4 runs (97 to 101 atoms): 162 to 430 s each on 16 vCPUs (AMD EPYC, Intel Xeon).", "r²SCAN optical spectrum in VASP, 4 runs (97 to 101 atoms): 822 to 1,016 s each on 16 vCPUs (AMD EPYC, Intel Xeon)."]}